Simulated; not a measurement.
{"formula": "Zr3CoAl3Ge2", "space_group": "P-62m", "property": "optical response and colour of a metal", "method": {"name": "r²SCAN", "program": "dft", "known_error": "In our tests on 21 metals, its reflectance near 633 nm missed the measured one by 4 percentage points in the median, but by 19 to 28 in copper, TiN and AuAl₂, and in an earlier test by 38 in VN."}, "notes": ["The spectrum is that of independent particles, without local fields or spin–orbit coupling. The free electrons' damping isn't calculated, but taken as 0.1 eV. The transitions between bands are smeared by 0.1 eV, and their lifetimes, which would smooth peaks and dips, are left out.", "A reflectance is a flat surface's at normal incidence, and the colour is that of its mirror reflection in daylight. They and ε are means over polarisations. The film is free-standing and has that mean ε, and the sunlight is AM1.5G. The sphere is far smaller than the wavelength, and a value for a range is a mean over photon energy.", "These are the figures of the magnetic order that is given, and can change much with that order. The plasma energy and colour can be far off if the moments are false.", "The lowest plasmon is taken as the first energy at which ε₁ rises through zero with an ε₂ under 2, or under 5 if that zero is sharp. The strongest peak of energy loss can lie far higher. Over 8 eV ε₁ often grazes zero, so the plasmon can be many eV wide, and another zero could have counted. Its energy hasn't been tested against measurement.", "The remaining notes are on the crystal's structure and ground state.", "r²SCAN puts the magnetic metals Cr, Fe and Co too low in energy beside many of their compounds, so one that has been made can seem unstable, most of all where that element is among its competing phases.", "r²SCAN can give a metal moments that are too large, or that the real one lacks, and can choose the wrong order."], "structure": {"cell": {"a": 6.715, "c": 3.896}, "sites": [["Zr", "3f", 0.3899, 0, 0], ["Co", "1a", 0, 0, 0], ["Al", "3g", 0.766, 0, 0.5], ["Ge", "2d", "1/3", "2/3", 0.5]], "relaxed_in": "r²SCAN", "starting_structure": "a calculated one from the Alexandria database"}, "values": {"unscreened_plasma_energy_of_free_electrons_eV": 2.79, "least_unscreened_plasma_energy_over_polarisations_eV": 2.71, "polarisation_of_plasmon_and_onset": "none, as they are those of the mean ε", "lowest_plasmon_eV": 17.22, "interband_onset_eV": null, "reflectance_percent": {"450 nm": 49, "550 nm": 49, "633 nm": 53, "650 nm": 54}, "permittivity_at_633_nm": {"ε1": 5.6, "ε2": 24}, "interband_ε2": {"0.5 eV": 43, "0.75 eV": 26, "1 eV": 19, "1.25 eV": 22, "1.5 eV": 26, "2 eV": 23, "3 eV": 19, "5 eV": 13}, "colour_CIELAB": {"L*": 76, "a*": 3, "b*": 0, "C*": 3}, "sunlight_absorbed_by_an_opaque_piece_percent": 48, "daylight_through_a_10_nm_film_percent": 22, "width_of_hyperbolic_range_eV": 0.0, "absorption_of_a_small_sphere_in_water_um2_per_um3": {"400 to 700 nm": 11, "700 to 1350 nm": 3.7}, "mean_interband_ε2_from_800_to_2500_nm": 25}, "ground_state": {"method": "r²SCAN", "program": "dft", "energy_above_hull_meV_per_atom": 22, "magnetic_order": "ferromagnetic"}, "notes_on_the_results": {"notes": ["The free electrons' plasma energy is 2.79 eV (2.8 across c and 2.7 along c). The mean ε₁ first rises through zero at 0.64 eV, but with an ε₂ of 35 that is too damped to count as a plasmon. The lowest zero that is sharp, or has little loss, is the plasmon at 17.22 eV.", "Up to 8 eV, the mean ε₂ of the transitions between bands has a local peak of 27 at 1.7 eV. It is already over 1 at 0.3 eV, the lowest energy that is looked at, so no onset is given. A clear window, in which it stays under 1 just above the plasmon, is looked for only where the plasmon lies under 5 eV.", "At 633 nm, depending on the polarisation, it reflects 55% across c and 49% along c, a contrast of 6 points.", "The absorption of a small sphere of it in water has no strong, clear peak between 0.5 and 5 eV, but rises to 40 μm² per μm³ by 5 eV. The sphere's plasmon needs ε₁ near −3.5 and a small ε₂.", "From 0.49 eV to 0.68 eV, ε₁ is negative for one polarisation and positive for another, and that is the widest of several such stretches. But to count as hyperbolic it has to be larger in size than ε₂ in both, and no such range is 0.05 eV wide. Within that stretch it comes nearest at 0.59 eV, where ε is −5.6 + 40i across c and 5.1 + 35i along c."]}, "run_times": {"this_property": ["r²SCAN single point with independent-particle optics (9 atoms, 832 k-points, 112 bands, k·p interpolation between the k-points, spin-polarised): 4.8 min on 4 vCPUs (Intel Xeon)."]}}